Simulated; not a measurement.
{"step": "Al(CH3)2* + NiCl2* → Al(CH3)2Cl* + NiCl*", "face": "NiAl(110)", "about": "Part of a network of reactions for the thermal atomic layer deposition of NiAl on itself. The slab was cut from the crystal at rev-vdW-DF2's lattice (a = 2.881 Å), and is 6.2 Å thick, with its lowest 50% of atoms held and Al and Ni outermost. In rev-vdW-DF2 it had the lowest surface energy of 8 endings of 5 low-index faces that aren't polar, each in its smallest cell, at chemical potentials midway between those of the film's equilibria with its two neighbouring solids. In rev-vdW-DF2's tests of this slab with Cl, CO and an adatom, a finer k-mesh than the energies' moved an energy of adsorption by up to 0.02 eV (1.2%), a wider cell (where the site was the same) by 0.01 eV (1.1%), and more held layers by 0.04 eV (2.9%), where the percentages are of those energies' mean size.", "method": "Plane-wave PAW DFT in our DFT code. rev-vdW-DF2 made the structures and vibrations, from starts that learned potentials proposed, and r²SCAN+rVV10, optB88-vdW and RPBE are single points on those structures. optB88-vdW is close kin to rev-vdW-DF2, so their agreement shows little, and RPBE has no dispersion, so it binds large fragments too weakly. A star marks what is adsorbed. Each fragment is alone in its cell on a clean face, where a film that grows is crowded and rough. Energies are electronic, with no zero-point energy unless they say so. The slab is Al32Ni32, with its lowest 32 atoms held, in a cell of 0.94 nm² by 22.5 Å, with a dipole correction. Its k-mesh is 2×2 shifted for structures and 3×3 for energies, which are extrapolated from a Gaussian smearing of 0.2 eV. Each energy had a search for lower electronic states. rev-vdW-DF2's also tested for a magnet, and the other methods have spin only where it found one. Wavenumbers are with the slab held still, so by the reduced mass the stretch of a bond to one of its atoms is too low, by up to about half where that atom is much the lighter. Reactants and products are each at their lowest found, and apart, from runs that aren't among those timed here. For a metal complex that any cycle doses, a whole silane, H2, O2, O3 and N2O, that is only among the forms in which it lands from the gas. Atoms count as bonded within 1.22 times the sum of their covalent radii plus 0.1 Å, and hollows of different stacking aren't told apart.", "search": "The learned potential PET-MAD began 18 scans and 40 guesses with the bonds half made, and refined the lowest, which it also tried at 24 other places. Another learned potential climbed from 32 copies of the lowest tops. DFT tried 4 of the lowest paths, and a lower one may exist. Moves between sites and conformers are taken to be faster than the step. One calculator jumped between all these structures, which is the likely cause of any warning on its trajectory's energy.", "known_errors": ["Against 15 barriers of small molecules on Ru, Rh, Ir and NiAl, derived from measurements (three are those of functionals that match molecular beams, one of them RPBE), the mean absolute error was 0.41 eV (46% of the mean size) in rev-vdW-DF2, 0.50 (55%) in r²SCAN+rVV10, 0.35 (39%) in optB88-vdW and 0.16 (18%) in RPBE. On average rev-vdW-DF2 put the 7 from the gas 0.56 eV (77%) too low, the 5 splittings on the surface 0.29 eV (31%) too low and the 3 recombinations 0.28 eV (22%) too high. In rev-vdW-DF2, 29 differences between them of over 0.2 eV (0.87 on average) were 58% off, and 86% had the right sign. So rev-vdW-DF2 missed our pass mark (0.2 eV and 25%, with differences under 50% off and 85% right in sign). RPBE met it. Trends between faces are barely tested. No measured case had a halogen, a precursor or a large ligand, or was on Mo or a silicide.", "In all 26 whole reactions that were checked against tabulated enthalpies (of metal halides, carbonyls and RuO₄), all four methods put the way from the gaseous precursor to the film too far uphill, by a mean 1.6 to 1.9 eV a molecule (47% to 57% of the mean size). Their spread doesn't show this error, and how it's shared among the steps is unknown.", "A random 162 steps were searched again on PET-MAD alone, about three times as hard and from another seed. In rev-vdW-DF2 its top was over 0.1 eV lower (about 14% of a typical barrier) in 24, and that much higher in 11. Only 10 of the lower ones were converged saddles that lead to the products, and those were at most 0.5 eV lower.", "As a test of the program alone, VASP made r²SCAN+rVV10 single points on the same structures for 1099 steps of smaller fragments without spin. Its barriers differed from our DFT code's by a mean 0.004 eV (0.6% of their mean size), and by at most 0.03."], "outcome": "The top is a saddle that was converged on DFT's forces, with a negative curvature along its mode. DFT relaxations from its two sides gave the structures before and after it. Those could stop at 0.05 eV/Å, so either may be a shelf and no true minimum. It's the highest point of a path of several stages, not all of which DFT followed.", "top_above_the_reactants_eV": {"r²SCAN+rVV10": 0.34, "optB88-vdW": 0.36, "RPBE": 0.6}, "reaction_energy_eV": {"rev-vdW-DF2": -0.04, "r²SCAN+rVV10": 0.06, "optB88-vdW": -0.12, "RPBE": 0.0, "range": "0.18 eV, of values near zero (0.18 eV without RPBE)", "signs": "differ"}, "rates": {"about": "By transition-state theory, at kT/h over the highest in free energy of the top and the two sides, with no tunnelling, diffusion or count of equivalent paths. Where two fragments meet, a constant is per site, and is to be multiplied by both coverages. The adsorbate's atoms vibrate harmonically on a rigid slab, with imaginary modes and those under 50 cm⁻¹ raised to that, which understates the entropy of what is loosely bound.", "°C": [200, 300, 400], "forward": {"rev-vdW-DF2_zero_point_change_to_the_top_eV": 0.01, "rev-vdW-DF2_prefactor_over_the_top_at_300_°C_per_s": "5.7e+11", "log10_rate_constant_per_s": {"rev-vdW-DF2": [8.1, 8.8, 9.2], "r²SCAN+rVV10": [8.1, 8.7, 9.2], "optB88-vdW": [7.9, 8.5, 9.0], "RPBE": [5.3, 6.4, 7.2], "range": [2.8, 2.4, 2.0], "range_without_RPBE": [0.2, 0.3, 0.2]}}, "backward": {"rev-vdW-DF2_zero_point_change_to_the_top_eV": -0.01, "rev-vdW-DF2_prefactor_over_the_top_at_300_°C_per_s": "4.2e+12", "log10_rate_constant_per_s": {"rev-vdW-DF2": [8.7, 9.4, 9.9], "r²SCAN+rVV10": [9.8, 10.3, 10.7], "optB88-vdW": [7.5, 8.4, 9.1], "RPBE": [6.3, 7.4, 8.2], "range": [3.5, 2.9, 2.5], "range_without_RPBE": [2.3, 1.9, 1.6]}}}, "in_rev-vdW-DF2": {"apart": {"Al(CH3)2*": "Al to 2 Al and 2 Ni", "NiCl2*": "Ni to 2 Al and 2 Ni; Cl to 1 Al (×2)", "Al(CH3)2Cl*": "Al to 1 Al and 1 Ni; Cl to 1 Al", "NiCl*": "Ni to 2 Al and 2 Ni; Cl to 1 Al"}, "along_the_path": {"before": {"eV_against_the_top_on_the_structures_mesh": -0.17, "parting_Ni10–Cl11_Å": 2.16, "forming_Al1–Cl11_Å": 5.18, "bonded": "Al to 2 Al and 2 Ni; Ni to 2 Al and 2 Ni; Cl to 1 Al and 1 Ni (×2)"}, "top": {"eV_against_the_top_on_the_structures_mesh": 0.0, "parting_Ni10–Cl11_Å": 2.14, "forming_Al1–Cl11_Å": 3.84, "bonded": "Al to 2 Al and 2 Ni; Ni to 2 Al and 2 Ni; Cl to 1 Ni (×2)"}, "after": {"eV_against_the_top_on_the_structures_mesh": -0.2, "parting_Ni10–Cl11_Å": 2.18, "forming_Al1–Cl11_Å": 2.52, "bonded": "Al to 2 Al and 2 Ni; Ni to 1 Al and 2 Ni; Cl to 1 Al; Cl to 1 Ni"}}, "at_the_top": {"bonds_to_the_slab_Å": {"Al1–Ni(s)": [2.6, 2.63], "Al1–Al(s)": [2.98, 2.98], "Ni10–Ni(s)": [2.42, 2.42], "Ni10–Al(s)": [2.52, 2.55], "Cl11–Ni(s)": [2.41], "Cl12–Ni(s)": [2.4]}, "own_bonds_Å": {"Al1–C2": 1.98, "Al1–C6": 1.98, "Ni10–Cl11": 2.14, "Ni10–Cl12": 2.14}, "bader_charge_e": -0.69, "bader_charges_e": {"Al1": 1.87, "C2": -0.7, "C6": -0.7, "Ni10": -0.12, "Cl11": -0.52, "Cl12": -0.51}, "work_function_eV": {"clean": 4.89, "with_it": 5.03}, "d_band_centre_of_the_bonded_atoms_when_clean_eV": -1.53, "largest_move_of_a_slab_atom_Å": 0.3, "wavenumbers_cm-1": "19i 30 47 70 76 85 94 118 120 139 141 142 149 156 163 219 278 371 541 580 585 618 648 711 1151 1159 1379 1381 1391 1394 2912 2913 2985 2985 3006 3010", "structure_Å": "Al1 0.00 0.00 2.11; C2 -1.58 -0.44 3.22; H3 -1.51 -1.51 3.49; H4 -2.57 -0.27 2.78; H5 -1.52 0.15 4.16; C6 1.58 0.43 3.22; H7 2.57 0.23 2.78; H8 1.50 -0.13 4.17; H9 1.54 1.51 3.47; Ni10 -1.63 4.71 1.62; Cl11 -2.53 2.88 2.27; Cl12 -0.70 6.52 2.28; Al(s) 1.72 -1.09 -0.07; Al(s) -1.69 1.14 -0.07; Ni(s) -0.73 -1.14 -0.12; Ni(s) 0.76 1.18 -0.12; Al(s) -3.26 5.87 0.04; Al(s) -0.03 3.58 0.03; Ni(s) -0.62 6.11 -0.08; Ni(s) -2.68 3.35 -0.09"}}, "run_times": ["a search for a fragment's poses with the learned potential PET-MAD (73 atoms): 445 s on 16 vCPUs (AMD EPYC).", "a search for a step's saddles with the learned potential PET-MAD (76 atoms): 1,775 s on 16 vCPUs (AMD EPYC).", "rev-vdW-DF2 search for a saddle and its ends in our DFT code, with the learned potential PET-MAD choosing the steps, 2 runs (76 atoms): 536 to 3,682 s each on 16 vCPUs (AMD EPYC).", "rev-vdW-DF2 relaxation of a slab in our DFT code (64 atoms): 23 s on 16 vCPUs (AMD EPYC).", "rev-vdW-DF2 single point on a slab in our DFT code, with a search for lower electronic states, 3 runs (64 to 76 atoms): 11 to 210 s each on 16 vCPUs (AMD EPYC).", "r²SCAN+rVV10 single point on a slab in our DFT code, with a search for lower electronic states, 2 runs (64 to 76 atoms): 71 to 143 s each on 16 vCPUs (AMD EPYC).", "optB88-vdW single point on a slab in our DFT code, with a search for lower electronic states, 2 runs (64 to 76 atoms): 18 to 47 s each on 16 vCPUs (AMD EPYC).", "RPBE single point on a slab in our DFT code, with a search for lower electronic states, 2 runs (64 to 76 atoms): 17 to 34 s each on 16 vCPUs (AMD EPYC).", "searches for saddles and their ends with a learned potential, and not DFT (76 atoms): 8 s on one shared H100.", "rev-vdW-DF2 force constants of an adsorbate by finite differences in our DFT code, 2 runs (76 atoms): 428 to 556 s each on 16 vCPUs (AMD EPYC, Intel Xeon)."]}